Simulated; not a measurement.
{"formula": "Na3NbSe4", "space_group": "P-43m", "property": "relaxed structure and formation energy", "method": {"name": "r²SCAN+rVV10", "program": "dft"}, "notes": ["A learned potential took the relaxation's first steps, and DFT finished it. No distortion of lower symmetry was looked for, except any that an order of spins or orbitals brings, so the crystal may be unstable against one.", "The hull is built from a list of measured and predicted phases of these elements, in the same method. Most of those were relaxed by a learned potential and then loosely by DFT, which in a few left the potential's cell as it was.", "In our tests the cohesive energies of 22 transition metals missed by 0.4 eV per atom on average, and a compound carries its elements' errors in proportion.", "The formation energy is relative to bcc Na, bcc Nb and trigonal Se.", "The gap in r²SCAN+rVV10 is typically 20 to 30% too narrow, by our tests."], "structure": {"cell": {"a": 7.062}, "sites": [["Na", "3c", 0, 0.5, 0.5], ["Nb", "1b", 0.5, 0.5, 0.5], ["Se", "4e", 0.3028, 0.3028, 0.3028]], "relaxed_in": "r²SCAN+rVV10", "before_relaxation": {"source": "a calculated one from the Open Quantum Materials Database", "space_group": "P-43m", "cell": {"a": 7.098}, "sites": [["Na", "3c", 0, 0.5, 0.5], ["Nb", "1b", 0.5, 0.5, 0.5], ["Se", "4e", 0.3023, 0.3023, 0.3023]]}}, "values": {"formation_energy_eV_per_atom": -1.048, "energy_above_hull_meV_per_atom": 109, "cohesive_energy_eV_per_atom": 3.67, "band_gap_eV": 2.64, "gap_is_direct": false, "least_direct_gap_eV": 2.82, "density_g_per_cm3": 2.25, "volume_Å3_per_atom": 44.02, "magnetic_order": "none", "dimensions_of_bonding": 3, "is_polar": false, "nearest_neighbours_Å": {"Nb–Se": 2.41, "Na–Se": 2.91}, "neighbours": {"Na": "4 Se at 2.91 Å [NaSe₄, with angles of 85 and 123°]", "Nb": "4 Se at 2.41 Å [NbSe₄ tetrahedron]", "Se": "1 Nb at 2.41 Å and 3 Na at 2.91 Å"}, "shortest_distances_of_other_pairs_Å": {"Na–Nb": 3.53}, "lowest_mixture_of_other_formulas": [{"formula": "NaNb2Se4", "space_group": "Pbcm", "share_of_atoms": 0.438, "formation_energy_eV_per_atom": -1.158, "structure_is_by_analogy": true}, {"formula": "Na2Se2", "space_group": "P6_3/mmc", "share_of_atoms": 0.375, "formation_energy_eV_per_atom": -0.987, "structure_is_from": "the Materials Project"}, {"formula": "Na2Se", "space_group": "Fm-3m", "share_of_atoms": 0.188, "formation_energy_eV_per_atom": -1.253, "structure_is_from": "the Materials Project"}], "energy_above_that_mixture_meV_per_atom": 63}, "notes_on_the_results": {"notes": ["Through its 4 Se, Na shares edges with 2 Nb, and corners with 8 Na (Na–Se–Na 118°). Through its 4 Se, Nb shares edges with 6 Na.", "The crystal lies 109 meV per atom above another structure of this formula, one built by analogy with a form of Na₃NbO₄, in space group C2/m. That structure has a formation energy of −1.157 eV per atom and 23.6 Å³ per atom, and is listed with 32 atoms in its primitive cell. On its own mesh of k-points, that structure's gap is 1.2 eV in r²SCAN+rVV10.", "The relaxed crystal is itself among the listed phases, one from OQMD.", "No moments survive from a start with parallel spins.", "The band gap is indirect, from M to Γ. The least direct gap lies at M."], "on_the_method": {"known_error": "On compounds with a large volume per atom in our tests, it missed measured formation enthalpies by 0.06 eV per atom and volumes by 1.7% on average. Its competing phases and elements may have used any of our builds. Put on one zero, their energies agreed within 0.13 meV per atom in nine of ten, but about one magnetic run in fifty ended in another state."}}, "run_times": {"relaxation_and_ground_state": ["The learned potential PET-MAD, first guess at the structure, which DFT may not use (8 atoms): 13 s on 4 vCPUs (AMD EPYC).", "r²SCAN+rVV10 single point (8 atoms, 32 k-points, spin-polarised): 14 s on 4 vCPUs (Intel Xeon).", "r²SCAN+rVV10 relaxation, 2 runs (8 atoms): 20 s (108 k-points, 2 steps) and 24 s (32 k-points, 5 steps) on 4 vCPUs (Intel Xeon).", "r²SCAN+rVV10 single point with band energies, 2 runs (8 atoms, 32 k-points): 8 s (bands at 6 k-points) and 14 s (bands at 19 k-points) on 4 vCPUs (Intel Xeon).", "Together these used 6.2 vCPU-minutes."]}}